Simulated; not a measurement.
{"step": "AlH2Cl* → AlH2* + Cl*", "face": "θ-CuAl₂(101)", "about": "Part of a network of reactions for the thermal atomic layer deposition of CuAl2 on itself. The slab was cut from the crystal at rev-vdW-DF2's lattice (a = 6.044, c = 4.870 Å), and is 6.3 Å thick, with its lowest 42% of atoms held and Al and Cu outermost. In rev-vdW-DF2 its surface energy is 20% above that of the lowest face that was tried, (001), at chemical potentials midway between those of the film's equilibria with its two neighbouring solids. In rev-vdW-DF2's tests of this slab with Cl, CO and an adatom, a finer k-mesh than the energies' moved an energy of adsorption by up to 0.03 eV (2.5%), a wider cell (where the site was the same) by 0.01 eV (1.1%), and more held layers by 0.11 eV (10.4%), where the percentages are of those energies' mean size. By rev-vdW-DF2's static energies this ending would take up more Al even at the film's Al-poor limit, so a lone fragment here binds to a face that would probably be partly covered. The film is taken to be this form of the crystal, though it may grow in another, or be amorphous.", "method": "Plane-wave PAW DFT in our DFT code. rev-vdW-DF2 made the structures and vibrations, from starts that learned potentials proposed, and r²SCAN+rVV10, optB88-vdW and RPBE are single points on those structures. optB88-vdW is close kin to rev-vdW-DF2, so their agreement shows little, and RPBE has no dispersion, so it binds large fragments too weakly. A star marks what is adsorbed. Each fragment is alone in its cell on a clean face, where a film that grows is crowded and rough. Energies are electronic, with no zero-point energy unless they say so. The slab is Al48Cu24, with its lowest 30 atoms held, in a cell of 1.41 nm² by 22.5 Å, with a dipole correction. Its k-mesh is 2×2 shifted for structures and 3×3 shifted for energies, which are extrapolated from a Gaussian smearing of 0.2 eV. Each energy had a search for lower electronic states. rev-vdW-DF2's also tested for a magnet, and the other methods have spin only where it found one. Wavenumbers are with the slab held still, so by the reduced mass the stretch of a bond to one of its atoms is too low, by up to about half where that atom is much the lighter. Reactants and products are each at their lowest found, and apart, from runs that aren't among those timed here. Free molecules and solids were relaxed in rev-vdW-DF2 too, in cells and meshes of their own, and each method has one cutoff for them and the slab. Atoms count as bonded within 1.22 times the sum of their covalent radii plus 0.1 Å, and hollows of different stacking aren't told apart.", "search": "The learned potential PET-MAD began 18 scans and 40 guesses with the bonds half made, and refined the lowest, which it also tried at 24 other places. Another learned potential climbed from 32 copies of the lowest tops. DFT tried 3 of the lowest paths, and a lower one may exist. Moves between sites and conformers are taken to be faster than the step. One calculator jumped between all these structures, which is the likely cause of any warning on its trajectory's energy.", "known_errors": ["Against 15 barriers of small molecules on Ru, Rh, Ir and NiAl, derived from measurements (three are those of functionals that match molecular beams, one of them RPBE), the mean absolute error was 0.41 eV (46% of the mean size) in rev-vdW-DF2, 0.50 (55%) in r²SCAN+rVV10, 0.35 (39%) in optB88-vdW and 0.16 (18%) in RPBE. On average rev-vdW-DF2 put the 7 from the gas 0.56 eV (77%) too low, the 5 splittings on the surface 0.29 eV (31%) too low and the 3 recombinations 0.28 eV (22%) too high. In rev-vdW-DF2, 29 differences between them of over 0.2 eV (0.87 on average) were 58% off, and 86% had the right sign. So rev-vdW-DF2 missed our pass mark (0.2 eV and 25%, with differences under 50% off and 85% right in sign). RPBE met it. Trends between faces are barely tested. No measured case had a halogen, a precursor or a large ligand, or was on Mo or a silicide.", "In all 26 whole reactions that were checked against tabulated enthalpies (of metal halides, carbonyls and RuO₄), all four methods put the way from the gaseous precursor to the film too far uphill, by a mean 1.6 to 1.9 eV a molecule (47% to 57% of the mean size). Their spread doesn't show this error, and how it's shared among the steps is unknown.", "A random 162 steps were searched again on PET-MAD alone, about three times as hard and from another seed. In rev-vdW-DF2 its top was over 0.1 eV lower (about 14% of a typical barrier) in 24, and that much higher in 11. Only 10 of the lower ones were converged saddles that lead to the products, and those were at most 0.5 eV lower.", "As a test of the program alone, VASP made r²SCAN+rVV10 single points on the same structures for 1099 steps of smaller fragments without spin. Its barriers differed from our DFT code's by a mean 0.004 eV (0.6% of their mean size), and by at most 0.03."], "outcome": "The top is a saddle that was converged on DFT's forces, with a negative curvature along its mode. DFT relaxations from its two sides gave the structures before and after it. Those could stop at 0.05 eV/Å, so either may be a shelf and no true minimum.", "top_above_the_reactants_eV": {"rev-vdW-DF2": 0.22, "r²SCAN+rVV10": 0.15, "optB88-vdW": 0.19, "RPBE": 0.33, "range": "0.18 eV, 81% of their mean size (0.07 eV without RPBE)"}, "top_above_the_free_molecule_eV": {"rev-vdW-DF2": -1.29, "r²SCAN+rVV10": -1.58, "optB88-vdW": -1.28, "RPBE": -0.71, "range": "0.87 eV, 72% of their mean size (0.30 eV without RPBE)", "signs": "agree"}, "reaction_energy_eV": {"rev-vdW-DF2": 0.09, "r²SCAN+rVV10": 0.01, "optB88-vdW": 0.11, "RPBE": 0.19, "range": "0.18 eV, of values near zero (0.10 eV without RPBE)", "signs": "too near zero to tell"}, "rates": {"about": "By transition-state theory, at kT/h over the highest in free energy of the top and the two sides, with no tunnelling, diffusion or count of equivalent paths. Where two fragments meet, a constant is per site, and is to be multiplied by both coverages. The adsorbate's atoms vibrate harmonically on a rigid slab, with imaginary modes and those under 50 cm⁻¹ raised to that, which understates the entropy of what is loosely bound.", "°C": [200, 300, 400], "forward": {"rev-vdW-DF2_zero_point_change_to_the_top_eV": -0.03, "rev-vdW-DF2_prefactor_over_the_top_at_300_°C_per_s": "4.7e+12", "log10_rate_constant_per_s": {"rev-vdW-DF2": [10.6, 11.0, 11.3], "r²SCAN+rVV10": [11.4, 11.6, 11.8], "optB88-vdW": [10.9, 11.3, 11.5], "RPBE": [9.5, 10.1, 10.5], "range": [1.9, 1.5, 1.3], "range_without_RPBE": [0.8, 0.6, 0.5]}}, "backward": {"rev-vdW-DF2_zero_point_change_to_the_top_eV": 0.01, "rev-vdW-DF2_prefactor_over_the_top_at_300_°C_per_s": "2.5e+12", "log10_rate_constant_per_s": {"rev-vdW-DF2": [10.9, 11.2, 11.4], "r²SCAN+rVV10": [10.8, 11.1, 11.3], "optB88-vdW": [11.4, 11.6, 11.7], "RPBE": [10.8, 11.1, 11.3], "range": [0.6, 0.5, 0.4], "range_without_RPBE": [0.6, 0.5, 0.4]}}, "from_the_gas": {"about": "Of an ideal gas that is trapped at every collision, and then either leaves or takes this step, on 15 sites a nm².", "collisions_per_site_and_s_at_10_Pa": [10000.0, 9100.0, 8400.0], "log10_chance_per_collision": {"rev-vdW-DF2": [0.0, 0.0, 0.0], "r²SCAN+rVV10": [0.0, 0.0, 0.0], "optB88-vdW": [0.0, 0.0, 0.0], "RPBE": [0.0, 0.0, 0.0], "range": [0.0, 0.0, 0.0], "range_without_RPBE": [0.0, 0.0, 0.0]}}}, "in_rev-vdW-DF2": {"apart": {"AlH2Cl*": "Al to 2 Al and 1 Cu; H to 1 Al (×2)", "AlH2*": "Al to 2 Al and 1 Cu; H to 1 Al", "Cl*": "Cl to 1 Al and 1 Cu"}, "along_the_path": {"before": {"eV_against_the_top_on_the_structures_mesh": -0.13, "parting_Al1–Cl2_Å": 2.38, "bonded": "Al to 2 Al and 1 Cu; Cl to 1 Al; H to 1 Al"}, "top": {"eV_against_the_top_on_the_structures_mesh": 0.0, "parting_Al1–Cl2_Å": 3.17, "bonded": "Al to 2 Al and 1 Cu; Cl to 1 Al; H to 1 Al"}, "after": {"eV_against_the_top_on_the_structures_mesh": -0.09, "parting_Al1–Cl2_Å": 4.04, "bonded": "Al to 2 Al and 1 Cu; Cl to 1 Al and 1 Cu; H to 1 Al"}}, "at_the_top": {"bonds_to_the_slab_Å": {"Al1–Cu(s)": [2.35], "Al1–Al(s)": [2.83, 2.88], "Cl2–Al(s)": [2.19], "H4–Al(s)": [1.84]}, "own_bonds_Å": {"Al1–H3": 1.58, "Al1–H4": 1.71}, "bader_charge_e": -0.51, "bader_charges_e": {"Al1": 1.81, "Cl2": -0.82, "H3": -0.67, "H4": -0.83}, "work_function_eV": {"clean": 4.6, "with_it": 4.8}, "d_band_centre_of_the_bonded_atoms_when_clean_eV": -3.3, "largest_move_of_a_slab_atom_Å": 0.26, "wavenumbers_cm-1": "73i 52 84 157 272 283 385 399 470 1057 1405 1888", "structure_Å": "Al1 0.00 0.00 1.73; Cl2 1.91 -2.51 1.99; H3 -0.24 -0.16 3.29; H4 1.31 1.04 1.37; Al(s) 1.55 0.93 -0.44; Cu(s) -0.53 -0.74 -0.43; Al(s) -1.84 1.38 0.00; Al(s) 1.23 -2.33 -0.08"}}, "notes": ["No barrier was sought between the gas and its adsorbed state."], "run_times": ["a search for a fragment's poses with the learned potential PET-MAD (76 atoms): 204 s on 16 vCPUs (Intel Xeon).", "a search for a step's saddles with the learned potential PET-MAD (76 atoms): 737 s on 16 vCPUs (AMD EPYC).", "rev-vdW-DF2 search for a saddle and its ends in our DFT code, with the learned potential PET-MAD choosing the steps (76 atoms): 1,204 s on 16 vCPUs (Intel Xeon).", "rev-vdW-DF2 relaxation of a slab in our DFT code (72 atoms): 53 s on 16 vCPUs (Intel Xeon).", "rev-vdW-DF2 single point on a slab in our DFT code, with a search for lower electronic states, 3 runs (72 to 76 atoms): 18 to 555 s each on 16 vCPUs (AMD EPYC, Intel Xeon).", "r²SCAN+rVV10 single point on a slab in our DFT code, with a search for lower electronic states, 2 runs (72 to 76 atoms): 152 to 240 s each on 16 vCPUs (Intel Xeon).", "optB88-vdW single point on a slab in our DFT code, with a search for lower electronic states, 2 runs (72 to 76 atoms): 28 to 98 s each on 16 vCPUs (AMD EPYC, Intel Xeon).", "RPBE single point on a slab in our DFT code, with a search for lower electronic states, 2 runs (72 to 76 atoms): 21 to 28 s each on 16 vCPUs (AMD EPYC).", "searches for saddles and their ends with a learned potential, and not DFT (76 atoms): 23 s on one shared H100.", "rev-vdW-DF2 force constants of an adsorbate by finite differences in our DFT code (76 atoms): 343 s on 16 vCPUs (AMD EPYC)."]}